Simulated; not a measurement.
{"formula": "YIn(AsO4)2", "space_group": "I-4m2", "property": "infrared spectrum", "method": {"name": "r²SCAN, from the harmonic vibrations at Γ and the Born charges", "program": "dft", "known_error": "In our tests of r²SCAN on 200 measured infrared and Raman lines of 41 crystals, half of the frequencies were within 1.6% and nine in ten within 7%, soft ones worst, but no intensity was compared with a measurement."}, "notes": ["By symmetry, the optical modes are 4A1 + 2B1, seen in Raman spectra alone; 7B2 + 9E, seen in both Raman and infrared spectra; and 2A2, seen in neither.", "Only a few kinds of bond are examined in naming a mode's motion, so it may also stretch others.", "The lines are at their harmonic, transverse frequencies. Stability away from Γ wasn't calculated. Intensities are areas, averaged over directions and for a mole of the formula as it's written. A relative one has the largest as 100, and is null where symmetry forbids the line. Brackets give the direction of the field that is absorbed. Only the main shares of the kinetic energy are given.", "The remaining notes are on the crystal's structure and ground state.", "The gap in r²SCAN is typically 20 to 30% too narrow, by our tests."], "values": {"infrared_active_lines": 16, "strongest_line_cm-1": 776, "its_intensity_km_per_mol": 2981, "total_intensity_km_per_mol": 7841, "highest_polar_longitudinal_frequency_cm-1": 940, "lines": [{"frequency_cm-1": 81, "symmetry": "A2", "relative_intensity": null, "raman_active": false, "kinetic_energy": "O 100%", "motion": "turns AsO₄ groups"}, {"frequency_cm-1": 126, "symmetry": "E (⊥ c)", "relative_intensity": 0, "raman_active": true, "kinetic_energy": "As 42%, In 25%, O 19%", "motion": "shifts AsO₄ groups"}, {"frequency_cm-1": 141, "symmetry": "B2 (∥ c)", "relative_intensity": 2, "raman_active": true, "kinetic_energy": "In 57%, Y 25%"}, {"frequency_cm-1": 144, "symmetry": "E (⊥ c)", "relative_intensity": 4, "raman_active": true, "kinetic_energy": "O 74%, In 21%", "motion": "turns AsO₄ groups"}, {"frequency_cm-1": 187, "symmetry": "E (⊥ c)", "relative_intensity": 16, "raman_active": true, "kinetic_energy": "O 38%, As 24%, In 23%"}, {"frequency_cm-1": 197, "symmetry": "A2", "relative_intensity": null, "raman_active": false, "kinetic_energy": "O 100%", "motion": "turns AsO₄ groups"}, {"frequency_cm-1": 213, "symmetry": "B1", "relative_intensity": null, "raman_active": true, "kinetic_energy": "O 100%", "motion": "bends AsO₄ groups"}, {"frequency_cm-1": 232, "symmetry": "B2 (∥ c)", "relative_intensity": 15, "raman_active": true, "kinetic_energy": "O 37%, As 36%, In 17%", "motion": "shifts AsO₄ groups"}, {"frequency_cm-1": 248, "symmetry": "E (⊥ c)", "relative_intensity": 9, "raman_active": true, "kinetic_energy": "Y 46%, O 30%, As 19%"}, {"frequency_cm-1": 289, "symmetry": "B2 (∥ c)", "relative_intensity": 15, "raman_active": true, "kinetic_energy": "Y 46%, As 28%, O 26%", "motion": "stretches Y–O"}, {"frequency_cm-1": 301, "symmetry": "E (⊥ c)", "relative_intensity": 2, "raman_active": true, "kinetic_energy": "O 74%, As 22%"}, {"frequency_cm-1": 331, "symmetry": "E (⊥ c)", "relative_intensity": 22, "raman_active": true, "kinetic_energy": "O 87%", "motion": "bends AsO₄ groups"}, {"frequency_cm-1": 331, "symmetry": "B1", "relative_intensity": null, "raman_active": true, "kinetic_energy": "O 100%", "motion": "bends AsO₄ groups"}, {"frequency_cm-1": 407, "symmetry": "A1", "relative_intensity": null, "raman_active": true, "kinetic_energy": "O 100%", "motion": "bends AsO₄ groups"}, {"frequency_cm-1": 429, "symmetry": "E (⊥ c)", "relative_intensity": 1, "raman_active": true, "kinetic_energy": "O 86%", "motion": "bends AsO₄ groups"}, {"frequency_cm-1": 451, "symmetry": "B2 (∥ c)", "relative_intensity": 24, "raman_active": true, "kinetic_energy": "O 62%, As 36%", "motion": "bends AsO₄ groups"}, {"frequency_cm-1": 485, "symmetry": "A1", "relative_intensity": null, "raman_active": true, "kinetic_energy": "O 100%", "motion": "bends AsO₄ groups"}, {"frequency_cm-1": 515, "symmetry": "B2 (∥ c)", "relative_intensity": 0, "raman_active": true, "kinetic_energy": "O 77%, As 23%", "motion": "bends AsO₄ groups"}, {"frequency_cm-1": 776, "symmetry": "E (⊥ c)", "relative_intensity": 100, "raman_active": true, "kinetic_energy": "O 82%, As 18%", "motion": "stretches As–O antisymmetrically"}, {"frequency_cm-1": 830, "symmetry": "E (⊥ c)", "relative_intensity": 8, "raman_active": true, "kinetic_energy": "O 84%, As 16%", "motion": "stretches As–O antisymmetrically"}, {"frequency_cm-1": 831, "symmetry": "B2 (∥ c)", "relative_intensity": 29, "raman_active": true, "kinetic_energy": "O 81%, As 19%", "motion": "stretches As–O antisymmetrically"}, {"frequency_cm-1": 849, "symmetry": "A1", "relative_intensity": null, "raman_active": true, "kinetic_energy": "O 100%", "motion": "stretches As–O symmetrically"}, {"frequency_cm-1": 889, "symmetry": "B2 (∥ c)", "relative_intensity": 15, "raman_active": true, "kinetic_energy": "O 84%, As 16%", "motion": "stretches As–O antisymmetrically"}, {"frequency_cm-1": 902, "symmetry": "A1", "relative_intensity": null, "raman_active": true, "kinetic_energy": "O 100%", "motion": "stretches As–O symmetrically"}]}, "structure": {"cell": {"a": 6.975, "c": 6.228}, "sites": [["Y", "2a", 0, 0, 0], ["In", "2c", 0, 0.5, 0.25], ["As", "2b", 0, 0, 0.5], ["As", "2d", 0, 0.5, 0.75], ["O", "8i", 0.1842, 0, 0.6769], ["O", "8i", 0.3198, 0, 0.0698]], "relaxed_in": "r²SCAN", "starting_structure": "a calculated one, made by putting other elements into a structure from the Materials Project or the Crystallography Open Database and relaxing it with the learned potential PET-OMat"}, "ground_state": {"method": "r²SCAN", "program": "dft", "energy_above_hull_meV_per_atom": 27, "magnetic_order": "none"}, "notes_on_the_results": {"notes": ["The Born charges, as means over directions and each element's atoms, are 3.97 for Y, 3.92 for In, 3.58 for As and −1.88 for O. A line's dipole needn't follow from the mean Born charges, since their principal values run from −2.84 to −1.06 for O."]}, "run_times": {"this_property": ["r²SCAN DFPT Γ-point phonons, permittivity and Born charges with their ground state (12 atoms, 4×4×4 k-mesh, further k-points of its own for the field's response): 26 s on 16 vCPUs (Intel Xeon)."]}}